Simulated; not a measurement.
{"formula": "Sc4CuAl", "space_group": "Cm", "property": "relaxed structure and formation energy", "method": {"name": "r²SCAN", "program": "dft", "known_error": "On alloys and other crystals with few anions or none in our tests, it missed measured formation enthalpies by 0.05 eV per atom and volumes by 1.5% on average. Its competing phases and elements may have used any of our builds. Put on one zero, their energies agreed within 0.13 meV per atom in nine of ten, but about one magnetic run in fifty ended in another state."}, "notes": ["A learned potential took the relaxation's first steps, and DFT finished it. No distortion of lower symmetry was looked for, except any that an order of spins or orbitals brings, so the crystal may be unstable against one.", "The hull is built from a list of measured and predicted phases of these elements, in the same method. Most of those were relaxed by a learned potential and then loosely by DFT, which in a few left the potential's cell as it was.", "In our tests the cohesive energies of 22 transition metals missed by 0.4 eV per atom on average, and a compound carries its elements' errors in proportion.", "The states at the Fermi level are averaged over about 0.1 eV.", "A label such as Sc1 counts that element's sites, in the structure's order.", "The formation energy is relative to hcp Sc (ferromagnetic in r²SCAN, unlike the real metal; the moments lower that metal by about 40 meV per Sc atom), fcc Cu and fcc Al.", "Our list of phases has no other structure of this formula, so none was compared.", "r²SCAN can give a metal moments that are too large, or that the real one lacks, and can choose the wrong order."], "caution": "Some of these results are doubtful; see the notes after them.", "values": {"formation_energy_eV_per_atom": -0.215, "energy_above_hull_meV_per_atom": 76, "cohesive_energy_eV_per_atom": 4.15, "band_gap_eV": 0.0, "states_at_fermi_level_per_eV_per_atom": 0.59, "unenhanced_sommerfeld_coefficient_mJ_per_K2_per_mol_of_atoms": 1.38, "density_g_per_cm3": 3.55, "volume_Å3_per_atom": 21.05, "magnetic_order": "ferromagnetic", "kind_of_order_is_decided_in_this_method": false, "net_moment_μB_per_formula_unit": 1.97, "dimensions_of_bonding": 3, "is_polar": true, "nearest_neighbours_Å": {"Cu–Al": 2.58, "Sc–Cu": 2.71, "Sc–Al": 2.85}, "neighbours": {"Sc1": "3 Cu (2 at 2.81 and 1 at 3.37 Å), 2 Al at 2.91 Å and 8 Sc at 3.22 to 3.41 Å", "Sc2": "2 Cu at 2.78 Å, 3 Al (2 at 2.96 and 1 at 3.21 Å) and 9 Sc at 3.31 to 3.69 Å", "Sc3": "2 Cu at 2.71 Å (77° apart), 1 Al at 2.99 Å and 10 Sc at 3.10 to 3.69 Å", "Sc4": "2 Al at 2.85 Å, 1 Cu at 2.96 Å and 9 Sc at 3.10 to 3.37 Å [distorted anticuboctahedron]", "Cu": "1 Al at 2.58 Å, 8 Sc (7 at 2.71 to 2.96 and 1 at 3.37 Å) and 2 Cu at 3.37 Å", "Al": "1 Cu at 2.58 Å and 8 Sc at 2.85 to 3.21 Å"}, "shortest_distances_of_other_pairs_Å": {"Al–Al": 3.37}, "lowest_mixture_of_other_formulas": [{"formula": "Sc2Al", "space_group": "P6_3/mmc", "share_of_atoms": 0.5, "formation_energy_eV_per_atom": -0.376, "structure_is_from": "the Materials Project"}, {"formula": "Sc2Cu", "space_group": "Pnma", "share_of_atoms": 0.5, "formation_energy_eV_per_atom": -0.205, "structure_is_by_analogy": true}], "energy_above_that_mixture_meV_per_atom": 76}, "structure": {"cell": {"a": 11.227, "b": 3.374, "c": 7.976, "beta": 123.27}, "sites": [["Sc", "2a", 0, 0, 0], ["Sc", "2a", 0.1857, 0, 0.7158], ["Sc", "2a", 0.4109, 0, 0.2682], ["Sc", "2a", 0.7261, 0, 0.3936], ["Cu", "2a", 0.7018, 0, 0.0043], ["Al", "2a", 0.4541, 0, 0.673]], "relaxed_in": "r²SCAN", "before_relaxation": {"source": "a calculated one from the Alexandria database", "space_group": "Cm", "cell": {"a": 11.246, "b": 3.312, "c": 8.075, "beta": 123.18}, "sites": [["Sc", "2a", 0, 0, 0], ["Sc", "2a", 0.1912, 0, 0.7088], ["Sc", "2a", 0.422, 0, 0.2785], ["Sc", "2a", 0.7281, 0, 0.388], ["Cu", "2a", 0.7094, 0, 0.0045], ["Al", "2a", 0.4594, 0, 0.6722]]}}, "notes_on_the_results": {"notes": ["The magnetic order is undecided, since the lowest states are too close to rank with confidence."]}, "run_times": {"relaxation_and_ground_state": ["The learned potential PET-MAD, first guess at the structure, which DFT may not use (6 atoms): 15 s on 4 vCPUs (AMD EPYC).", "r²SCAN single point, 12 runs (6 atoms): from 15 s (81 k-points, spin-polarised) to 74 s (400 k-points, spin-polarised, light settings) on 4 vCPUs (AMD EPYC), summing to 7.5 min.", "r²SCAN single point, 28 runs (spin-polarised): from 25 s (6 atoms, 756 k-points) to 65 s (12 atoms, 200 k-points, light settings) on 16 vCPUs (AMD EPYC), summing to 19 min.", "r²SCAN relaxation, 4 runs (spin-polarised): from 25 s (6 atoms, 300 k-points, 4 steps) to 38 s (12 atoms, 150 k-points, 5 steps) on 16 vCPUs (AMD EPYC), summing to 2.0 min.", "r²SCAN single point with band energies (6 atoms, 810 k-points, bands at 482 k-points, spin-polarised): 43 s on 16 vCPUs (AMD EPYC).", "Together these used 6.2 vCPU-hours."]}}